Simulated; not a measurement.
{"formula": "Zr5Cr", "space_group": "C2/m", "property": "relaxed structure and formation energy", "method": {"name": "r²SCAN", "program": "dft", "known_error": "On magnetic metals in our tests, it missed measured formation enthalpies by 0.08 eV per atom and volumes by 2% on average. Its competing phases and elements may have used any of our builds. Put on one zero, their energies agreed within 0.13 meV per atom in nine of ten, but about one magnetic run in fifty ended in another state."}, "notes": ["The hull is built from a list of measured and predicted phases of these elements, in the same method. Most of those were relaxed by a learned potential and then loosely by DFT, which in a few left the potential's cell as it was.", "In our tests the cohesive energies of 22 transition metals missed by 0.4 eV per atom on average, and a compound carries its elements' errors in proportion.", "The states at the Fermi level are averaged over about 0.1 eV.", "A label such as Zr1 counts that element's sites, in the structure's order.", "The formation energy is relative to ω-Zr (lower in r²SCAN than its usual form) and antiferromagnetic bcc Cr.", "Our list of phases has no other structure of this formula, so none was compared.", "r²SCAN puts the magnetic metals Cr, Fe and Co too low in energy beside many of their compounds, so one that has been made can seem unstable, most of all where that element is among its competing phases. In our tests, the formation energies of CoSb, Co₂P, Zr₂Co, HfCo₂, FeGe, FeSi and Cr₃Si lay about 0.1 to 0.2 eV per atom above measured ones, but those of Pt's alloys with Cr or Fe (CrPt₃, FePt, FePt₃ and Fe₃Pt) lay about as far below.", "r²SCAN can give a metal moments that are too large, or that the real one lacks, and can choose the wrong order."], "caution": "Some of these results are doubtful; see the notes after them.", "values": {"formation_energy_eV_per_atom": 0.116, "energy_above_hull_meV_per_atom": 116, "cohesive_energy_eV_per_atom": 5.21, "band_gap_eV": 0.0, "states_at_fermi_level_per_eV_per_atom": 1.31, "unenhanced_sommerfeld_coefficient_mJ_per_K2_per_mol_of_atoms": 3.09, "density_g_per_cm3": 6.37, "volume_Å3_per_atom": 22.06, "magnetic_order": "antiferromagnetic", "kind_of_order_is_decided_in_this_method": true, "net_moment_μB_per_formula_unit": 0.0, "dimensions_of_bonding": 3, "is_polar": false, "nearest_neighbours_Å": {"Zr–Cr": 2.91, "Zr–Zr": 3.03}, "neighbours": {"Zr1": "12 Zr at 3.09 to 3.45 Å", "Zr2": "2 Cr at 3.01 Å and 11 Zr at 3.15 to 3.47 Å", "Zr3": "2 Cr at 2.91 Å and 10 Zr at 3.03 to 3.47 Å", "Cr": "8 Zr (4 at 2.91 and 4 at 3.01 Å) and 2 Cr at 3.38 Å"}, "lowest_mixture_of_other_formulas": [{"formula": "Zr", "share_of_atoms": 0.833}, {"formula": "Cr", "share_of_atoms": 0.167}], "energy_above_that_mixture_meV_per_atom": 116}, "structure": {"cell": {"a": 11.139, "b": 3.384, "c": 7.483, "beta": 110.18}, "sites": [["Zr", "2a", 0, 0, 0], ["Zr", "4i", 0.3295, 0, 0.18], ["Zr", "4i", 0.3454, 0, 0.6515], ["Cr", "2c", 0, 0, 0.5]], "relaxed_in": "r²SCAN", "before_relaxation": {"source": "a calculated one from the Alexandria database", "space_group": "Cm", "cell": {"a": 10.929, "b": 3.357, "c": 7.338, "beta": 109.07}, "sites": [["Zr", "2a", 0, 0, 0], ["Zr", "2a", 0.0271, 0, 0.4386], ["Zr", "2a", 0.3054, 0, 0.1648], ["Zr", "2a", 0.3379, 0, 0.6184], ["Zr", "2a", 0.6581, 0, 0.797], ["Cr", "2a", 0.6822, 0, 0.3295]]}}, "notes_on_the_results": {"notes": ["DFT reaches this structure both by itself and after a learned potential has taken the relaxation's first steps. No distortion of lower symmetry was looked for, except any that an order of spins or orbitals brings, so the crystal may be unstable against one.", "The crystal's relaxation began in space group Cm with 6 atoms in the primitive cell, and ended within 0.03 Å of the higher symmetry of space group C2/m.", "In its magnetic order, a distortion strains the crystal by up to 0.3%, which is averaged out in the structure that is given."]}, "run_times": {"relaxation_and_ground_state": ["The learned potential PET-OMat, first guess at the structure, which DFT may not use (6 atoms): 6 s on 4 vCPUs (AMD EPYC).", "r²SCAN single point, 10 runs (6 atoms, spin-polarised): from 24 s (81 k-points) to 42 s (384 k-points, light settings) on 4 vCPUs (Intel Xeon), summing to 5.1 min.", "r²SCAN single point, 15 runs (spin-polarised): from 14 s (12 atoms, 144 k-points, light settings) to 1.7 min (24 atoms, 72 k-points, light settings) on 16 vCPUs, summing to 11 min.", "r²SCAN relaxation, 6 runs (spin-polarised): from 23 s (6 atoms, 288 k-points, 5 steps) to 93 s (6 atoms, 800 k-points, 5 steps) on 16 vCPUs, summing to 5.7 min.", "r²SCAN single point with band energies (12 atoms, 384 k-points, bands at 511 k-points, spin-polarised): 95 s on 16 vCPUs (Intel Xeon).", "Together these used 5.2 vCPU-hours."]}}